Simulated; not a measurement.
{"title": "Electromigration: the electrons' wind on dissolved Ni as it jumps into a vacancy of Mo", "method": "Plane-wave PAW DFT, at 570 eV with a Fermi–Dirac smearing of 0.1 eV and no spin–orbit coupling, in a cell of 64 sites at the cold lattice. r²SCAN relaxed this named jump's ends, from shaken starts, and its path, by a nudged elastic band of five images, and searched its start and top for lower electronic states. Other routes through the crystal weren't searched here. On a spline through that band, and with no further relaxation, 9 images (half of them by symmetry) gave self-consistent Hamiltonians on 5×5×5 k-points, which the program projected on s, p and d orbitals on 2×2×2. The highest energy is that of a parabola through the top three. The wind is from our own script, and not from that program. It sets each Hamiltonian into the infinite crystal, solves for the scattered waves at the Fermi level (broadened by 0.06 eV) to all orders, fills them as a current would with one relaxation time for all, and sums their work on the atom and its yielding neighbours. Between images it interpolates the Hamiltonians by a cubic, and takes more points of that wherever the force peaks. PBEsol, RPBE and LAK take the same path, scaled to each one's own volume of the crystal, and start from the same spin state. This is a jump in the bulk, whereas atoms in a thin line mostly move along its boundaries and faces. LAK's energies aren't given.", "our tests": "From cells of 64 sites to ones of 108 or 125, r²SCAN's K changed by 1 to 11% for the own atoms of Al, Cu and Mo, by 9 µΩ·cm (over half of a value near zero) for Rh's, and by 40% for Ni in NiAl. From about 100 sites to twice as many, it changed by 7% for that jump and by 4% for one of Al in CuAl2. Twice as many images changed it by 2% or less for Mn in Cu and Nb in Al3Nb, by 3 and 12 µΩ·cm (17% and nearly all, of values near zero) for Ir in IrAl and Rh in RhSi, and by 6 to 48% for Co in Cu, Rh, Ir, W and Co2Si, whose electronic state seems to switch on the way. A band of 11 images changed it by at most 5% in five crooked jumps, and twice the broadening raised Mo's by 11%. On unrelaxed jumps in PBEsol, a rough second route through the program's own linear response gave the force at the top within about 15% in Cu and Al and 35% in Mo. The single relaxation time is untested, and matters most where electrons and holes nearly cancel.", "lab check": "This method missed its lab check. Against 14 firmly measured effective charges times resistivities, nearly all in noble or simple metals, the main method had the wrong sign in 1 (sodium, whose cold cell distorted), and erred by a factor of 1.7 on average, with a wrong sign counted as tenfold. Against 14 less certain ones it had the wrong sign in 4, and the factor was 3.3. In transition metals its sign was wrong in 3 of 4. Most measurements include the direct force, and laboratories differ severalfold. We found none for Ru, Mo, Rh, Ir, W or a compound.", "host": {"formula": "Mo", "structure": "bcc", "space group": "Im-3m (229)", "a, b and c in r²SCAN, Å": [3.151, 3.151, 3.151]}, "jump": {"sites": "from the Mo site to another", "length, Å": 2.73, "in units of a, b and c": [0.5, 0.5, 0.5]}, "result": {"about": "K is the current's work over the whole jump, divided by the jump's length, the charge e and the current density. It's negative where the atom is pushed along the electrons' flow, towards the anode, and K over the metal's resistivity is the wind's part of this jump's effective charge Z*. The field's direct force isn't in it. An element's measured Z* combines all the jumps that carry it through the crystal, and a solute's also has the flow of vacancies around it.", "the wind's coefficient K, in µΩ·cm, for a current along the jump": {"r²SCAN": -136, "PBEsol": -124, "RPBE": -130, "LAK": -157}, "K with the Fermi level 0.05 eV lower and higher, in r²SCAN": [-144, -125], "direction": "As calculated, with the current along the jump, the wind pushes it along the electrons' flow in each method, and their range is 24% of their mean. K's real sign may be the opposite, since this method often had the wrong sign against the few, uncertain measurements in transition metals.", "the size of its mean force at 10 MA/cm², in r²SCAN, eV/µm": 0.14, "the highest energy over the start, with no current, eV": {"r²SCAN": 0.77, "PBEsol": 0.65, "RPBE": 0.61}, "rates": {"about": "The common logarithm of (kT/h) exp(−E/kT), per second, for this jump once the vacancy is there, with the highest energy as E. The prefactor is assumed, so it may be a power of ten or two off. In our tests, larger cells changed such barriers by up to 7%, or by up to about 2.5 powers of ten at 105 °C.", "105 °C": {"r²SCAN": 2.6, "PBEsol": 4.2, "RPBE": 4.8}, "400 °C": {"r²SCAN": 7.4, "PBEsol": 8.3, "RPBE": 8.6}}}, "along the path, in r²SCAN": {"the atom's progress along the jump at each image, Å": [-0.01, 0.34, 0.68, 1.02, 1.36, 1.71, 2.05, 2.39, 2.73], "energy at each image, eV": [0.0, 0.09, 0.32, 0.62, 0.77, 0.62, 0.32, 0.09, 0.0], "K in each stretch between images, µΩ·cm": [-160, -195, -104, -81, -81, -104, -195, -160], "its nearest atoms in r²SCAN, Å": {"at the start": ["2 Mo at 2.71", "1 Mo at 2.72", "3 Mo at 2.73", "1 Mo at 2.74", "3 Mo at 3.08", "3 Mo at 3.10"], "at the top": ["2 Mo at 2.61", "4 Mo at 2.62"]}, "the whole defect's resistivity, µΩ·cm per at.%": {"by our script, with Ziman's formula, along the jump": {"at the start": 8.69, "at the middle image": 11.2}, "at the start, as a mean over directions": {"by that formula": 9.75, "by the program's own solver, in r²SCAN": 8.95}}}, "series": ["The electrons' wind on dissolved Ni in conductors for wiring", "The electrons' wind on atoms that jump 2.73 Å into a vacancy of Mo"], "structures, in r²SCAN": {"crystal": {"primitive vectors, Å": [[-1.5755, 1.5755, 1.5755], [1.5755, -1.5755, 1.5755], [1.5755, 1.5755, -1.5755]], "atoms, Å": ["Mo 0 0 0"], "supercell, in primitive vectors": [[4, 0, 0], [0, 4, 0], [0, 0, 4]]}, "the jump's two sites, Å": [[0.0, 0.0, 0.0], [1.5755, 1.5755, 1.5755]], "the atom and its nearest at the start, from its first site": ["Ni -0.004 -0.004 -0.004", "Mo 1.583 -1.56 -1.56", "Mo -1.561 -1.561 1.583", "Mo -1.561 1.585 -1.561", "Mo 1.583 1.583 -1.557", "Mo -1.557 1.584 1.583", "Mo 1.584 -1.56 1.584", "Mo -1.586 -1.586 -1.586", "Mo 3.073 0.025 0.026", "Mo 0.027 0.024 3.075", "Mo 0.024 3.076 0.024", "Mo -0.005 -3.105 -0.005", "Mo -3.105 -0.005 -0.007", "Mo -0.006 -0.005 -3.106"], "the atom and its nearest at the top, from its first site": ["Ni 0.788 0.788 0.788", "Mo 1.58 1.582 -1.575", "Mo 3.149 -0.006 -0.006", "Mo -1.574 1.581 1.582", "Mo -0.004 -0.006 3.15", "Mo 1.583 -1.574 1.584", "Mo -0.008 3.149 -0.008", "Mo 0.028 3.104 3.104", "Mo 1.547 -1.529 -1.528", "Mo -1.531 -1.532 1.547", "Mo -1.532 1.549 -1.531", "Mo 3.106 3.108 0.028", "Mo 3.108 0.027 3.106", "Mo 1.578 4.699 1.578", "Mo 1.58 1.578 4.699", "Mo -0.002 -3.123 -0.002", "Mo -0.004 -0.002 -3.123", "Mo -3.124 -0.003 -0.005", "Mo 4.699 1.578 1.58", "Mo 3.161 3.16 3.162", "Mo -1.586 -1.585 -1.587"]}, "run_times": ["r²SCAN relaxation of the perfect crystal (1 atoms): 5 s on 8 vCPUs (AMD EPYC).", "r²SCAN relaxations and nudged elastic band in the DFT code (63 atoms): 7,478 s on 16 vCPUs (Intel Xeon).", "r²SCAN single points along a jump, with their models in local orbitals, in the DFT code (63 atoms): 2,078 s on 16 vCPUs (Intel Xeon).", "PBEsol stresses of the perfect crystal, for its volume, in the DFT code (1 atoms): 10 s on 8 vCPUs (AMD EPYC).", "PBEsol single points along a jump, with their models in local orbitals, in the DFT code (63 atoms): 1,510 s on 16 vCPUs (Intel Xeon).", "RPBE stresses of the perfect crystal, for its volume, in the DFT code (1 atoms): 6 s on 8 vCPUs (AMD EPYC).", "RPBE single points along a jump, with their models in local orbitals, in the DFT code (63 atoms): 766 s on 16 vCPUs (Intel Xeon 6975P-C).", "LAK stresses of the perfect crystal, for its volume, in the DFT code (1 atoms): 7 s on 8 vCPUs (AMD EPYC).", "LAK single points along a jump, with their models in local orbitals, in the DFT code (63 atoms): 1,506 s on 16 vCPUs (Intel Xeon).", "r²SCAN residual resistivity in the DFT code (63 atoms): 132 s on 16 vCPUs (AMD EPYC)."]}